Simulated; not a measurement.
{"formula": "MgTa3Ru4", "space_group": "Pmmm", "property": "magnetic ground state among collinear orders", "method": {"name": "r²SCAN", "program": "dft", "known_error": "On metals with no moment on V to Ni or in an f shell in our tests, it told rightly whether a magnet has a net moment or is an antiferromagnet in 4 of 7, gave moments to 7 of 18 that have no magnetic order, and made weak magnets' moments several times too large. Its competing phases and elements may have used any of our builds. Put on one zero, their energies agreed within 0.13 meV per atom in nine of ten, but about one magnetic run in fifty ended in another state."}, "notes": ["The moments are spins alone, and a site's is that within a sphere whose radius is about 0.4 of its atom's shortest bond.", "A label such as Ru2 counts that element's sites, in the structure's order.", "The values with spin–orbit coupling rest on a further run, with no atom moved and the spins started along c. All the others leave it out.", "The polarisation is averaged over about 0.1 eV."], "caution": "Some of these results are doubtful; see the notes after them.", "structure": {"cell": {"a": 3.146, "b": 4.445, "c": 8.823}, "sites": [["Mg", "1a", 0, 0, 0], ["Ta", "1c", 0, 0, 0.5], ["Ta", "2r", 0, 0.5, 0.241], ["Ru", "1f", 0.5, 0.5, 0], ["Ru", "1h", 0.5, 0.5, 0.5], ["Ru", "2s", 0.5, 0, 0.2567]], "relaxed_in": "r²SCAN", "starting_structure": "a calculated one from the Alexandria database"}, "values": {"magnetic_order": "ferromagnetic", "kind_of_order_is_decided_in_this_method": false, "net_moment_μB_per_formula_unit": 0.1, "magnetisation_T": 0.009, "site_moments_μB": {"Ru2": 0.1}, "spin_polarisation_at_fermi_level_percent": 11, "with_spin_orbit": {"net_spin_moment_μB_per_formula_unit": 0.06}, "without_it_on_the_same_k_points": {"net_spin_moment_μB_per_formula_unit": 0.06}, "list_of_orders": [{"order": "parallel spins", "energy_meV_per_magnetic_atom": 0}, {"order": "no moments", "energy_meV_per_magnetic_atom": 0.4}]}, "ground_state": {"method": "r²SCAN", "program": "dft", "energy_above_hull_meV_per_atom": 36}, "notes_on_the_results": {"notes": ["By their coarse meshes of k-points, the list's energies can be several meV off.", "The crystal lies 36 meV per atom above another structure of this formula, one built by analogy with a form of MgRu₄Sn₃, in space group I4/mmm.", "The magnetic order is undecided, since the lowest states are too close to rank with confidence. The values are for one of them. DFT often gives a metal weak moments that the real one lacks, so this one's may not be real.", "This is the lowest state found from seven collinear starts. The list's distances and energies, per magnetic atom, are from rougher runs with fewer k-points, on the structure relaxed from parallel spins. With the full k-points, and relaxed only where that promised a gain, the best other state lies 0.8 meV per magnetic atom higher. The atoms that count as magnetic here are 1/4 of the Ru."]}}